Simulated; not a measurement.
{"formula": "KCaCuF6", "space_group": "Imma", "property": "magnetic ground state among collinear orders", "method": {"name": "r²SCAN", "program": "dft", "known_error": "On insulators without a U in our tests, it told rightly whether a magnet has a net moment or is an antiferromagnet in 124 of 135, missed measured ordered moments by 0.4 μB on average, and gave an order to 9 of 22 that really have none. Its competing phases and elements may have used any of our builds. Put on one zero, their energies agreed within 0.13 meV per atom in nine of ten, but about one magnetic run in fifty ended in another state."}, "notes": ["The moments are spins alone, and a site's is that within a sphere whose radius is about 0.4 of its atom's shortest bond.", "A label such as F3 counts that element's sites, in the structure's order."], "caution": "Some of these results are doubtful; see the notes after them.", "structure": {"cell": {"a": 7.473, "b": 7.163, "c": 9.757}, "sites": [["K", "4e", 0, 0.25, 0.6542], ["Ca", "4c", 0.25, 0.25, 0.25], ["Cu", "4a", 0, 0, 0], ["F", "4e", 0, 0.25, 0.0625], ["F", "4e", 0, 0.25, 0.3692], ["F", "16j", 0.1764, 0.0338, 0.8666]], "relaxed_in": "r²SCAN", "starting_structure": "a calculated one from the Alexandria database"}, "values": {"magnetic_order": "antiferromagnetic", "kind_of_order_is_decided_in_this_method": true, "net_moment_μB_per_formula_unit": 0.0, "site_moments_μB": {"Cu": [1.17, -1.17], "F3": [0.13, -0.13]}, "list_of_orders": [{"order": "the ground state's order (spins opposed in all of the Cu–Cu pairs at 3.56 Å, all at 6.15 Å and none at 7.46 Å)", "energy_meV_per_magnetic_atom": -68}, {"order": "spins opposed in all of the Cu–Cu pairs at 3.56 Å, half at 6.15 Å and all at 7.46 Å", "energy_meV_per_magnetic_atom": -62}, {"order": "spins opposed in all of the Cu–Cu pairs at 3.56 Å, none at 6.15 Å and none at 7.46 Å", "energy_meV_per_magnetic_atom": -56}, {"order": "spins opposed in half of the Cu–Cu pairs at 3.56 Å, half at 6.15 Å and all at 7.46 Å", "energy_meV_per_magnetic_atom": -35}, {"order": "parallel spins", "energy_meV_per_magnetic_atom": 0}]}, "ground_state": {"method": "r²SCAN", "program": "dft", "energy_above_hull_meV_per_atom": 26}, "notes_on_the_results": {"notes": ["By their coarse meshes of k-points, the list's energies can be several meV off.", "Spins are opposed in all of the Cu–Cu pairs at 3.58 Å. The spins form alternating (011) layers, 2.9 Å apart. The pairs that F bridges at over 140° are Cu–F–Cu at 3.58 Å (142°), all opposed.", "This is the lowest state found from ten collinear starts. The list's distances and energies, per Cu, are from rougher runs with fewer k-points, on the structure relaxed from parallel spins. With the two compared states relaxed and with the full k-points, this state lies 77 meV per Cu below parallel spins. The list leaves out further states, from −35 up.", "Without a U, the gap in r²SCAN of a compound with moments on an open d shell can be several times too narrow."]}}